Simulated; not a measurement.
{"step": "CH3CO* → CH3C* + O*", "face": "RhAl(110)", "about": "Part of a network of reactions for the thermal atomic layer deposition of RhAl on itself. The slab was cut from the crystal at rev-vdW-DF2's lattice (a = 2.990 Å), and is 6.4 Å thick, with its lowest 50% of atoms held and Al and Rh outermost. In rev-vdW-DF2 it had the lowest surface energy of 8 endings of 5 low-index faces that aren't polar, each in its smallest cell, at chemical potentials midway between those of the film's equilibria with its two neighbouring solids. In rev-vdW-DF2's tests of this slab with Cl, CO and an adatom, a finer k-mesh than the energies' moved an energy of adsorption by up to 0.04 eV (2.3%), a wider cell (where the site was the same) by 0.009 eV (0.5%), and more held layers by 0.06 eV (3.7%), where the percentages are of those energies' mean size.", "method": "Plane-wave PAW DFT in our DFT code. rev-vdW-DF2 made the structures and vibrations, from starts that learned potentials proposed, and r²SCAN+rVV10, optB88-vdW and RPBE are single points on those structures. optB88-vdW is close kin to rev-vdW-DF2, so their agreement shows little, and RPBE has no dispersion, so it binds large fragments too weakly. A star marks what is adsorbed. Each fragment is alone in its cell on a clean face, where a film that grows is crowded and rough. Energies are electronic, with no zero-point energy unless they say so. The slab is Al32Rh32, with its lowest 32 atoms held, in a cell of 1.01 nm² by 22.5 Å, with a dipole correction. Its k-mesh is 2×2 shifted for structures and 3×3 for energies, which are extrapolated from a Gaussian smearing of 0.2 eV. Each energy had a search for lower electronic states. rev-vdW-DF2's also tested for a magnet, and the other methods have spin only where it found one. Wavenumbers are with the slab held still, so by the reduced mass the stretch of a bond to one of its atoms is too low, by up to about half where that atom is much the lighter. Reactants and products are each at their lowest found, and apart, from runs that aren't among those timed here. Atoms count as bonded within 1.22 times the sum of their covalent radii plus 0.1 Å, and hollows of different stacking aren't told apart.", "search": "The learned potential PET-MAD began 18 scans and 40 guesses with the bonds half made, and refined the lowest, which it also tried at 24 other places. Another learned potential climbed from 32 copies of the lowest tops. DFT tried 2 of the lowest paths, and a lower one may exist. Moves between sites and conformers are taken to be faster than the step. One calculator jumped between all these structures, which is the likely cause of any warning on its trajectory's energy.", "known_errors": ["Against 15 barriers of small molecules on Ru, Rh, Ir and NiAl, derived from measurements (three are those of functionals that match molecular beams, one of them RPBE), the mean absolute error was 0.41 eV (46% of the mean size) in rev-vdW-DF2, 0.50 (55%) in r²SCAN+rVV10, 0.35 (39%) in optB88-vdW and 0.16 (18%) in RPBE. On average rev-vdW-DF2 put the 7 from the gas 0.56 eV (77%) too low, the 5 splittings on the surface 0.29 eV (31%) too low and the 3 recombinations 0.28 eV (22%) too high. In rev-vdW-DF2, 29 differences between them of over 0.2 eV (0.87 on average) were 58% off, and 86% had the right sign. So rev-vdW-DF2 missed our pass mark (0.2 eV and 25%, with differences under 50% off and 85% right in sign). RPBE met it. Trends between faces are barely tested. No measured case had a halogen, a precursor or a large ligand, or was on Mo or a silicide.", "A random 162 steps were searched again on PET-MAD alone, about three times as hard and from another seed. In rev-vdW-DF2 its top was over 0.1 eV lower (about 14% of a typical barrier) in 24, and that much higher in 11. Only 10 of the lower ones were converged saddles that lead to the products, and those were at most 0.5 eV lower.", "As a test of the program alone, VASP made r²SCAN+rVV10 single points on the same structures for 1099 steps of smaller fragments without spin. Its barriers differed from our DFT code's by a mean 0.004 eV (0.6% of their mean size), and by at most 0.03."], "outcome": "The top is a saddle that was converged on DFT's forces, with a negative curvature along its mode. DFT relaxations from its two sides gave the structures before and after it. Those could stop at 0.05 eV/Å, so either may be a shelf and no true minimum.", "top_above_the_reactants_eV": {"rev-vdW-DF2": 1.13, "r²SCAN+rVV10": 1.22, "optB88-vdW": 1.15, "RPBE": 1.38, "range": "0.25 eV, 20% of their mean size (0.09 eV without RPBE)"}, "reaction_energy_eV": {"rev-vdW-DF2": 0.08, "r²SCAN+rVV10": 0.04, "optB88-vdW": 0.06, "RPBE": 0.26, "range": "0.22 eV, 200% of their mean size (0.04 eV without RPBE)", "signs": "agree"}, "rates": {"about": "By transition-state theory, at kT/h over the highest in free energy of the top and the two sides, with no tunnelling, diffusion or count of equivalent paths. Where two fragments meet, a constant is per site, and is to be multiplied by both coverages. The adsorbate's atoms vibrate harmonically on a rigid slab, with imaginary modes and those under 50 cm⁻¹ raised to that, which understates the entropy of what is loosely bound.", "°C": [200, 300, 400], "forward": {"rev-vdW-DF2_zero_point_change_to_the_top_eV": -0.07, "rev-vdW-DF2_prefactor_over_the_top_at_300_°C_per_s": "1.3e+12", "log10_rate_constant_per_s": {"rev-vdW-DF2": [0.7, 2.7, 4.1], "r²SCAN+rVV10": [-0.2, 2.0, 3.5], "optB88-vdW": [0.6, 2.6, 4.0], "RPBE": [-2.0, 0.5, 2.3], "range": [2.7, 2.2, 1.8], "range_without_RPBE": [0.9, 0.7, 0.6]}}, "backward": {"rev-vdW-DF2_zero_point_change_to_the_top_eV": 0.0, "rev-vdW-DF2_prefactor_over_the_top_at_300_°C_per_s": "7.8e+11", "log10_rate_constant_per_s": {"rev-vdW-DF2": [0.6, 2.6, 4.0], "r²SCAN+rVV10": [-0.6, 1.5, 3.1], "optB88-vdW": [0.2, 2.3, 3.7], "RPBE": [-0.1, 2.0, 3.5], "range": [1.2, 1.1, 0.9], "range_without_RPBE": [1.2, 1.1, 0.9]}}}, "in_rev-vdW-DF2": {"apart": {"CH3CO*": "C to 1 Al and 1 Rh; O to 1 Al", "CH3C*": "C to 2 Rh", "O*": "O to 2 Al and 1 Rh"}, "along_the_path": {"before": {"eV_against_the_top_on_the_structures_mesh": -1.18, "parting_C5–O6_Å": 1.28, "bonded": "C to 1 Al and 1 Rh; O to 1 Al"}, "top": {"eV_against_the_top_on_the_structures_mesh": 0.0, "parting_C5–O6_Å": 1.81, "bonded": "C to 1 Al and 2 Rh; O to 2 Al and 1 Rh"}, "after": {"eV_against_the_top_on_the_structures_mesh": -0.93, "parting_C5–O6_Å": 3.47, "bonded": "C to 1 Al and 2 Rh; O to 2 Al and 1 Rh"}}, "at_the_top": {"bonds_to_the_slab_Å": {"C5–Rh(s)": [2.0, 2.03], "C5–Al(s)": [2.53], "O6–Al(s)": [1.84, 2.06], "O6–Rh(s)": [2.23]}, "own_bonds_Å": {"C1–H2": 1.1, "C1–H3": 1.1, "C1–H4": 1.1, "C1–C5": 1.48}, "bader_charge_e": -1.3, "bader_charges_e": {"C1": 0.05, "H2": 0.04, "H3": 0.04, "H4": 0.03, "C5": -0.19, "O6": -1.28}, "work_function_eV": {"clean": 5.05, "with_it": 4.6}, "d_band_centre_of_the_bonded_atoms_when_clean_eV": -1.61, "largest_move_of_a_slab_atom_Å": 0.25, "wavenumbers_cm-1": "445i 119 167 211 268 335 384 419 496 950 968 1104 1333 1386 1400 2917 2982 2999", "structure_Å": "C1 0.00 0.00 2.79; H2 -0.58 -0.87 3.15; H3 -0.30 0.89 3.37; H4 1.07 -0.17 2.98; C5 -0.20 0.25 1.34; O6 -2.00 0.18 1.20; Al(s) -1.89 1.58 0.02; Rh(s) 0.74 1.32 -0.06; Rh(s) -0.70 -1.08 -0.11; Al(s) -3.41 -0.87 0.13"}}, "run_times": ["a search for a fragment's poses with the learned potential PET-MAD (70 atoms): 382 s on 16 vCPUs (AMD EPYC).", "a search for a step's saddles with the learned potential PET-MAD (70 atoms): 438 s on 16 vCPUs (Intel Xeon).", "rev-vdW-DF2 search for a saddle and its ends in our DFT code, with the learned potential PET-MAD choosing the steps (70 atoms): 556 s on 16 vCPUs (Intel Xeon).", "rev-vdW-DF2 relaxation of a slab in our DFT code (64 atoms): 21 s on 16 vCPUs (AMD EPYC).", "rev-vdW-DF2 single point on a slab in our DFT code, with a search for lower electronic states, 3 runs (64 to 70 atoms): 12 to 454 s each on 16 vCPUs (AMD EPYC, Intel Xeon).", "r²SCAN+rVV10 single point on a slab in our DFT code, with a search for lower electronic states, 2 runs (64 to 70 atoms): 55 to 277 s each on 16 vCPUs (AMD EPYC, Intel Xeon).", "optB88-vdW single point on a slab in our DFT code, with a search for lower electronic states, 2 runs (64 to 70 atoms): 19 to 31 s each on 16 vCPUs (AMD EPYC).", "RPBE single point on a slab in our DFT code, with a search for lower electronic states, 2 runs (64 to 70 atoms): 16 to 24 s each on 16 vCPUs (AMD EPYC).", "searches for saddles and their ends with a learned potential, and not DFT (70 atoms): 19 s on one shared H100.", "rev-vdW-DF2 force constants of an adsorbate by finite differences in our DFT code (70 atoms): 1,047 s on 16 vCPUs (Intel Xeon)."]}